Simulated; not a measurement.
{"formula": "SrRh2O4", "space_group": "Pnma", "property": "elastic stiffness", "method": {"name": "r²SCAN, from the stresses under strains of about 1% with the atoms relaxed, at 0 K", "program": "dft", "known_error": "In our tests of r²SCAN on semiconductors and insulators without moments, the bulk modulus was typically 6% from the measured one (167 crystals), and the shear modulus 4%, mostly too high (57)."}, "notes": ["The constants are the independent ones, in Voigt's notation, with x along a and y in the plane of a and b.", "The first three moduli are a polycrystal's, as Hill's means of Reuss's and Voigt's bounds, and they give the sound speeds and the Debye temperature. The hydrostatic bulk modulus is a single crystal's, in the limit of zero pressure. The minimum conductivity is Cahill's estimate of what vibrations alone would carry in the same solid fully disordered, at high temperature, and isn't the crystal's.", "An elastically stable crystal can still have unstable vibrations."], "caution": "The crystal's structure or ground state is in some doubt; see the notes after the results.", "structure": {"cell": {"a": 9.256, "b": 3.168, "c": 10.967}, "sites": [["Sr", "4c", 0.2369, 0.25, 0.1612], ["Rh", "4c", 0.0557, 0.25, 0.3868], ["Rh", "4c", 0.087, 0.25, 0.9015], ["O", "4c", 0.08, 0.25, 0.5728], ["O", "4c", 0.3058, 0.25, 0.842], ["O", "4c", 0.385, 0.25, 0.5212], ["O", "4c", 0.4657, 0.25, 0.2892]], "relaxed_in": "r²SCAN", "starting_structure": "a calculated one from the Alexandria database"}, "values": {"bulk_modulus_GPa": 191, "shear_modulus_GPa": 87.0, "young_modulus_GPa": 227, "poisson_ratio": 0.3, "elastically_stable": true, "elastic_constants_GPa": {"C11": 284, "C12": 106, "C13": 137, "C22": 388, "C23": 141, "C33": 296, "C44": 100, "C55": 68.2, "C66": 81.4}, "density_g_per_cm3": 7.38, "hydrostatic_bulk_modulus_GPa": 190, "bulk_modulus_bounds_GPa": [190, 193], "shear_modulus_bounds_GPa": [85.1, 88.9], "universal_anisotropy_index": 0.24, "bulk_over_shear_modulus": 2.2, "young_moduli_along_x_y_z_GPa": [215, 313, 207], "linear_compressibilities_along_x_y_z_per_TPa": [2.19, 1.36, 1.71], "longitudinal_sound_speed_km_per_s": 6.45, "transverse_sound_speed_km_per_s": 3.43, "mean_sound_speed_km_per_s": 3.84, "debye_temperature_K": 506, "minimum_lattice_thermal_conductivity_W_per_m_K": 1.5}, "ground_state": {"method": "r²SCAN", "program": "dft", "energy_above_hull_meV_per_atom": 0, "magnetic_order": "none"}, "notes_on_the_results": {"notes": ["The remaining notes are on the crystal's structure and ground state.", "In our tests on compounds of Rh, Ir, Pd, Pt or Au with oxygen or a halogen, so narrow a gap in r²SCAN was typically 45 to 65% narrower than HSE06's, which may itself be too wide."]}, "run_times": {"this_property": ["r²SCAN relaxation in a fixed cell for the elastic constants, 7 runs (28 atoms, 180 k-points): from 28 s (3 steps) to 98 s (4 steps) on 16 vCPUs, summing to 8.3 min."]}}